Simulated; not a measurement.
{"formula": "Ca2AgAu4Ge3", "space_group": "P-4m2", "property": "orbital make-up of the electronic states", "method": {"name": "r²SCAN, with Löwdin's projections of the states", "program": "our DFT code", "known_error": "In our tests on 61 crystals, our DFT code and VASP agreed within 0.05 eV on a centre and 1 point on a share nine times in ten, but another choice of orbitals often changes a share by 10 to 60% of itself, and typically moves a centre by 0.1 eV, or by 0.3 for an early metal's d and 0.7 for a metal's p."}, "notes": ["Our DFT code projects the states on free atoms' orbitals, made orthogonal by Löwdin's method, and our own script averages over energy, so counts and shares are approximate.", "A shell's centre is the mean energy of the middle 80% of its filled states, over all its element's atoms, and its marks are the means around their 10% and 90% points. Its count includes its share of the bonds, so a formally empty shell has one too.", "Energies are from the Fermi level, and states are counted down to −12 eV, or −17 for Ge 4s and Ge 4p. A shell may have gaps between its marks, so its centre is a mean and needn't be a level. Weight in a distant band can pull a mark far out, and the centre too.", "Densities of states are of both spins, and are converged to about 5%, except beside narrow peaks and in dips. Those at the Fermi level are averaged over about 0.1 eV, so beside a steep edge they take in its tail.", "The rest of the states lies in shells that aren't named, such as most elements' outer s, or in no orbital, as between the atoms. Most metals' empty p shells aren't projected on, so their neighbours' counts and shares take in part of that weight.", "The empty d shell of Ca is projected on for the shares, and not for the counts.", "The d shell of Ca is wide enough to take in part of the neighbours' states, so its weight at the Fermi level can be too high.", "These states are calculated without spin–orbit coupling, which would split Au 5d."], "values": {"filled_shells": {"Ag 4d": {"electrons_per_atom": 9.9, "centre_eV": -4.78, "lower_mark_eV": -6.1, "upper_mark_eV": -3.3}, "Au 5d": {"electrons_per_atom": 9.7, "centre_eV": -5.09, "lower_mark_eV": -6.3, "upper_mark_eV": -3.3}, "Ge 4s": {"electrons_per_atom": 1.7, "centre_eV": -8.7, "lower_mark_eV": -10.6, "upper_mark_eV": -2.3}, "Ge 4p": {"electrons_per_atom": 3.4, "centre_eV": -3.31, "lower_mark_eV": -6.5, "upper_mark_eV": -0.5}}, "states_at_the_fermi_level_per_eV_per_atom": 0.35, "mean_states_per_eV_per_atom_in_ranges_from_the_fermi_level": {"−1.5 to 0 eV": 0.4, "−0.3 to 0 eV": 0.39, "0 to 0.3 eV": 0.34, "0 to 1.5 eV": 0.32}, "shares_at_the_fermi_level_percent": {"Ge 4p": 47, "Ca 3d": 17, "Au 5d": 13, "Ge 4s": 4, "Ag 4d": 2, "the rest": 17}, "states_at_the_fermi_level_per_eV_per_atom_of_its_element": {"Ca 3d": 0.29, "Ag 4d": 0.064, "Au 5d": 0.11, "Ge 4s": 0.044, "Ge 4p": 0.55}}, "structure": {"cell": {"a": 4.363, "c": 10.937}, "sites": [["Ca", "2g", 0, 0.5, 0.257], ["Ag", "1a", 0, 0, 0], ["Au", "1c", 0.5, 0.5, 0.5], ["Au", "1d", 0, 0, 0.5], ["Au", "2g", 0, 0.5, 0.8554], ["Ge", "1b", 0.5, 0.5, 0], ["Ge", "2g", 0, 0.5, 0.6311]], "relaxed_in": "r²SCAN", "starting_structure": "a calculated one from the Alexandria database"}, "ground_state": {"method": "r²SCAN", "program": "our DFT code", "energy_above_hull_meV_per_atom": 68, "magnetic_order": "none"}, "notes_on_the_results": {"notes": ["Within 1.5 eV of the Fermi level the density of states, per eV and atom and averaged over about 0.1 eV, is highest (0.44) at −0.30 eV. Within 1.5 eV of the Fermi level it is lowest (0.26) at +0.95 eV."]}, "run_times": {"this_property": ["Our DFT code, r²SCAN single point with density of states, 2 runs (10 atoms, 256 k-points, 1,350-point k-mesh for the density of states): 30 to 33 s each on 16 vCPUs (AMD EPYC).", "Of these, the runs added for the analysis of the shells (methods run: r²SCAN) used 8.0 vCPU-minutes.", "Of these, the runs added for the analysis of the Fermi level (methods run: r²SCAN) used 8.8 vCPU-minutes.", "A calculation may also rest on runs that weren't added for it."]}}